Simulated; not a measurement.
{"formula": "Ca3Ga2N4", "space_group": "C2/m", "property": "relaxed structure and formation energy", "method": {"name": "r²SCAN", "program": "dft", "known_error": "On compounds other than oxides and halides in our tests, it missed measured formation enthalpies by 0.06 eV per atom and volumes by 1.6% on average. Its competing phases and elements may have used one too. Put on one zero, their energies agreed within 0.13 meV per atom in nine of ten, but about one magnetic run in fifty ended in another state."}, "notes": ["A learned potential took the relaxation's first steps, and DFT finished it. No distortion of lower symmetry was looked for, except any that an order of spins or orbitals brings, so the crystal may be unstable against one.", "The hull is built from a list of measured and predicted phases of these elements, in the same method. Most of those were relaxed by a learned potential and then loosely by DFT, which in a few left the potential's cell as it was.", "A label such as Ca1 counts that element's sites, in the structure's order.", "The formation energy is relative to fcc Ca, α-Ga and N₂ molecules.", "The gap in r²SCAN is typically 20 to 30% too narrow, by our tests."], "structure": {"cell": {"a": 11.468, "b": 3.413, "c": 8.665, "beta": 130.07}, "sites": [["Ca", "2a", 0, 0, 0], ["Ca", "4i", 0.1781, 0, 0.7915], ["Ga", "4i", 0.3649, 0, 0.6429], ["N", "4i", 0.2401, 0, 0.3488], ["N", "4i", 0.4246, 0, 0.1304]], "relaxed_in": "r²SCAN", "before_relaxation": {"source": "a calculated one from the Alexandria database", "space_group": "C2/m", "cell": {"a": 11.559, "b": 3.449, "c": 8.72, "beta": 130.01}, "sites": [["Ca", "2a", 0, 0, 0], ["Ca", "4i", 0.1789, 0, 0.7924], ["Ga", "4i", 0.3658, 0, 0.6427], ["N", "4i", 0.2401, 0, 0.3479], ["N", "4i", 0.4237, 0, 0.1298]]}}, "values": {"formation_energy_eV_per_atom": -0.916, "energy_above_hull_meV_per_atom": 15, "cohesive_energy_eV_per_atom": 4.37, "band_gap_eV": 1.45, "gap_is_direct": true, "least_direct_gap_eV": 1.45, "density_g_per_cm3": 4.04, "volume_Å3_per_atom": 14.42, "magnetic_order": "none", "dimensions_of_bonding": 3, "is_polar": false, "nearest_neighbours_Å": {"Ga–N": 1.89, "Ca–N": 2.41}, "neighbours": {"Ca1": "6 N (2 at 2.45 and 4 at 2.49 Å) [CaN₆ octahedron, angles 83 to 97°]", "Ca2": "5 N (2 at 2.41, 1 at 2.43 and 2 at 2.60 Å) [CaN₅ square pyramid]", "Ga": "4 N (1 at 1.89, 1 at 1.96 and 2 at 2.12 Å) [GaN₄ tetrahedron, uneven bonds, angles 95 to 136°]", "N1": "3 Ga (1 at 1.96 and 2 at 2.12 Å) and 3 Ca (1 at 2.45 and 2 at 2.60 Å)", "N2": "1 Ga at 1.89 Å and 5 Ca (2 at 2.41, 1 at 2.43 and 2 at 2.49 Å)"}, "shortest_distances_of_other_pairs_Å": {"Ga–Ga": 2.75, "Ca–Ga": 2.95, "Ca–Ca": 3.32}, "lowest_mixture_of_other_formulas": [{"formula": "Ca3GaN3", "space_group": "P6_3/m", "share_of_atoms": 0.778, "formation_energy_eV_per_atom": -0.964, "structure_is_from": "the Materials Project"}, {"formula": "GaN", "space_group": "P6_3mc", "share_of_atoms": 0.222, "formation_energy_eV_per_atom": -0.653, "structure_is_from": "the Materials Project"}], "energy_above_that_mixture_meV_per_atom": -21}, "measured": ["Measured on Ca3Ga2N4 (α, C2/c): density 4.211 g/cm³ (monoclinic, X-ray density).", "Measured on Ca3Ga2N4 (β, tetragonal): density 4.195 g/cm³ (X-ray density)."], "notes_on_the_results": {"notes": ["Through its 6 N, Ca1 shares edges with 8 Ca and 4 Ga, and corners with 4 Ca (Ca–N–Ca 172°) and 2 Ga. Through its 5 N, Ca2 shares edges with 7 Ca and 1 Ga, and corners with 2 Ca (Ca–N–Ca 172°) and 7 Ga. Through its 4 N, Ga shares edges with 3 Ca and 2 Ga, and corners with 8 Ca and 2 Ga (Ga–N–Ga 108°).", "The crystal lies 15 meV per atom above another structure of this formula, a measured one (COD 4323350) in space group C2/c. That structure has a formation energy of −0.932 eV per atom and 13.6 Å³ per atom, and is listed with 18 atoms in its primitive cell. On its own mesh of k-points, that structure's gap is 2.6 eV in r²SCAN.", "No moments survive from a start with parallel spins.", "The band gap is direct, at Γ."]}, "run_times": {"relaxation_and_ground_state": ["The learned potential PET-MAD, first guess at the structure, which DFT may not use (9 atoms): 15 s on 4 vCPUs (AMD EPYC).", "r²SCAN single point, 2 runs (9 atoms): 8 s (81 k-points, spin-polarised) and 12 s (375 k-points) on 4 vCPUs (AMD EPYC).", "r²SCAN relaxation (9 atoms, 81 k-points, 5 steps): 9 s on 4 vCPUs (AMD EPYC).", "r²SCAN single point with band energies, 2 runs (9 atoms, 81 k-points): 7 s (bands at 5 k-points) and 12 s (bands at 112 k-points) on 4 vCPUs (AMD EPYC).", "Together these used 4.2 vCPU-minutes."]}}